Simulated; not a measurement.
{"formula": "Mg4Au2Ga3", "space_group": "P-1", "property": "Mössbauer parameters", "of": {"nucleus": "197Au"}, "method": {"name": "r²SCAN", "program": "dft", "known_error": "Those of linear gold(I) were 11 to 38% too small, and those of square-planar gold(III) up to 1.9 mm/s off, most of all where the measured one is near zero."}, "notes": ["Spin–orbit coupling is left out, which can move the gradients at and beside Au. In our tests it moved some heavy elements' by next to nothing, and Bi's in Bi₂Se₃ by over half.", "Where the asymmetry is near 1, the signs and Vzz's axis say little.", "The line was fitted to shifts from −1.47 to +2.45 mm/s, so one outside that range may be further off."], "values": {"sites": {"Au": {"isomer_shift_mm_per_s": null, "quadrupole_splitting_mm_per_s": 1.75, "Vzz_1e21_V_per_m2": 14.4, "asymmetry": 0.97}}}, "structure": {"cell": {"a": 4.457, "b": 5.458, "c": 7.469, "alpha": 106.77, "beta": 100.15, "gamma": 93.13}, "sites": [["Mg", "2i", 0.2228, 0.2216, 0.4207], ["Mg", "2i", 0.3947, 0.6501, 0.8534], ["Au", "2i", 0.336, 0.1062, 0.7635], ["Ga", "1a", 0, 0, 0], ["Ga", "2i", 0.1807, 0.6691, 0.3023]], "relaxed_in": "r²SCAN", "starting_structure": "a calculated one from the Alexandria database"}, "ground_state": {"method": "r²SCAN", "program": "dft", "energy_above_hull_meV_per_atom": 82, "magnetic_order": "none"}, "notes_on_the_results": {"notes": ["The parameters are for atoms at rest. Velocities are for the γ ray of 77.3 keV. The splitting has the sign of eQVzz, for the ground level's tabulated quadrupole moment Q of +547 mb (Stone, IAEA, INDC(NDS)-0833, 2021).", "At Au the isomer shift comes out as +4.45 mm/s.", "At Au the asymmetry is so near 1 that the quadrupole splitting and Vzz have no sign.", "By Löwdin's projections in the DFT code, Au's d orbitals hold 9.68 electrons, and dxy + dx²−y² − (dxz + dyz)/2 − dz² is +0.06, with z along the axis of Vzz. These counts move charge from anions to cations, so they compare only between sites with like neighbours, and to about 0.03 electron. A positive imbalance makes Vzz more positive, but uneven p orbitals, which aren't counted, often outweigh it.", "The isomer shift is against a source in Pt, from the density at the nucleus by a straight line that is fitted to the measured shifts of 12 sites. It misses those by nearly a fifth of their range, so the shift isn't given as a value."]}, "run_times": {"this_property": ["r²SCAN single point with electric field gradients (9 atoms, 2,574 k-points): 1.8 min on 16 vCPUs (Intel Xeon).", "r²SCAN single point with electric field gradients on a coarser k-mesh as a check (9 atoms, 1,232 k-points): 34 s on 16 vCPUs (Intel Xeon).", "r²SCAN single point (9 atoms, 588 k-points): 25 s on 16 vCPUs (AMD EPYC).", "Together these used 45 vCPU-minutes."]}}